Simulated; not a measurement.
{"formula": "NiSbO2", "space_group": "R-3m", "property": "Bader charges", "method": {"name": "r²SCAN+U (U = 2.4 eV on Ni), with Bader's analysis of the density", "program": "our DFT code", "known_error": "In our tests on over 100 crystals, our DFT code's and VASP's mean charges of an element differed by 0.01 e in the median, and by about 0.3 e at most, in perchlorates, where our DFT code's match a calculation with all the electrons."}, "notes": ["A Bader charge is not an oxidation state: in a salt it's usually smaller, and in an alloy it also counts how the atoms share the space.", "Our own script averages the atoms' charges, and gives any maximum of the density on a bond between two like atoms of a non-metal or metalloid to those atoms.", "Electrons between the atoms, as in an electride, count as an atom's unless the density has a maximum there.", "The values leave out spin–orbit coupling.", "The remaining notes are on the crystal's structure and ground state.", "r²SCAN+U can choose the wrong magnetic order, or give one to a crystal that really has none."], "caution": "The crystal's structure or ground state is in some doubt; see the notes after the results.", "structure": {"cell": {"a": 3.119, "c": 18.47}, "sites": [["Ni", "3a", 0, 0, 0], ["Sb", "3b", 0, 0, 0.5], ["O", "6c", 0, 0, 0.3894]], "relaxed_in": "r²SCAN+U (U = 2.4 eV on Ni)", "starting_structure": "a calculated one from the Alexandria database"}, "values": {"mean_charges_e": {"Ni": 1.35, "Sb": 1.07, "O": -1.21}, "mean_basin_volumes_Å3": {"Ni": 8.8, "Sb": 19.4, "O": 11.8}}, "ground_state": {"method": "r²SCAN+U", "program": "our DFT code", "energy_above_hull_meV_per_atom": 285, "magnetic_order": "antiferromagnetic", "kind_of_order_is_decided_in_this_method": false}, "notes_on_the_results": {"notes": ["The remaining notes are on the crystal's structure and ground state.", "The lowest calculated mixture of competing phases rests on the fitted energy of Ni, with which that metal's compounds are usually off by 0.1 eV for each of its atoms, and seldom by over 0.3. Alloys and other metal-rich compounds of Ni are left out in r²SCAN+U, and one of them might lower the mixture.", "The magnetic order is undecided, since the lowest states are too close to rank with confidence.", "The crystal comes out as a metal with its U, which suits insulators: a U favours moments, and an order of charges or orbitals that would open a gap can be missed."]}, "run_times": {"this_property": ["Our DFT code, r²SCAN+U single point with Bader charges (16 atoms, 1,568 k-points, spin-polarised): 3.7 min on 16 vCPUs (Intel Xeon)."]}}